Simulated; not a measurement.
{"formula": "CsCO2N6", "space_group": "P2_1/c", "property": "surface energy and band edges", "of": {"face": "(1 0 2)", "termination": "O, with N at 0.31 Å beneath it as cut"}, "method": {"name": "r²SCAN on a slab", "program": "dft"}, "notes": ["The cut breaks 4.3 Cs–N (3.31 to 3.34 Å), 4.3 Cs–O (3.14 to 3.35 Å), 2.2 N–N (1.38 Å) and 2.2 O–N (1.24 Å) bonds per nm², for the two new faces together.", "The slab is bare and stoichiometric. A learned potential (PET-OMat) chose its cut and starting positions, from which r²SCAN relaxed it.", "The remaining notes are on the crystal's structure and ground state.", "The gap in r²SCAN is typically 20 to 30% too narrow, by our tests."], "caution": "Some of these results are doubtful; see the notes after them.", "values": {"surface_energy_J_per_m2": null, "ionisation_energy_eV": null, "electron_affinity_eV": null}, "structure": {"cell": {"a": 5.666, "b": 12.574, "c": 8.842, "beta": 92.12}, "sites": [["Cs", "4e", 0.2102, 0.1472, 0.0693], ["C", "4e", 0.4121, 0.5356, 0.0273], ["O", "4e", 0.3018, 0.607, 0.5653], ["O", "4e", 0.4869, 0.1666, 0.7416], ["N", "4e", 0.1071, 0.6411, 0.0308], ["N", "4e", 0.1776, 0.5706, 0.7892], ["N", "4e", 0.1979, 0.631, 0.1666], ["N", "4e", 0.2396, 0.5821, 0.9403], ["N", "4e", 0.3388, 0.6178, 0.7049], ["N", "4e", 0.3875, 0.5668, 0.169]], "relaxed_in": "r²SCAN", "starting_structure": "a measured one from the Crystallography Open Database", "slab": {"atoms": 160, "thickness_A": 13.7, "surface_cell": {"a": 12.57, "b": 14.63, "gamma": 90.0}}}, "ground_state": {"method": "r²SCAN", "program": "dft", "energy_above_hull_meV_per_atom": 679, "magnetic_order": "none"}, "notes_on_the_results": {"notes": ["More than 3.5 Å below the face, neighbouring atoms move 0.5 Å against each other as the slab relaxes, so it may no longer be a piece of this crystal. So its figures are unreliable, and none is given as a value."], "on_the_method": {"known_error": "None applies, since it gives no value."}}, "run_times": {"this_property": ["The learned potential PET-OMat, first guess at the structure, which DFT may not use (40 atoms): 14 s on 4 vCPUs (Intel Xeon).", "The learned potential PET-OMat, screening and relaxations of candidate slabs, 4 runs: from 9 s (at most 128 atoms) to 24 min (at most 128 atoms, 14 faces) on 16 vCPUs, summing to 34 min.", "r²SCAN relaxation in a fixed cell, 5 runs (cell with vacuum): from 20 s (40 atoms, 6 k-points, 8 steps) to 7.1 min (120 atoms, 4 k-points, 45 steps) on 16 vCPUs (AMD EPYC), summing to 19 min.", "r²SCAN single point, 7 runs: from 10 s (40 atoms, 24 k-points) to 3.1 min (120 atoms, 24 k-points, cell with vacuum) on 16 vCPUs (AMD EPYC), summing to 6.8 min.", "r²SCAN single point (40 atoms, 6 k-points, cell with vacuum): 28 s on 4 vCPUs (AMD EPYC).", "r²SCAN single point with band energies (80 atoms, 12 k-points, bands at 29 k-points, cell with vacuum): 77 s on 16 vCPUs (AMD EPYC).", "r²SCAN single point with band energies, 2 runs (40 atoms, 12 k-points, bands at 1 k-point): 43 to 47 s each on 4 vCPUs (Intel Xeon).", "HSE06 single point with band energies (40 atoms, 12 k-points, bands at 2 k-points): 28 s on 32 vCPUs (AMD EPYC).", "HSE06 single point (40 atoms, 6 k-points, cell with vacuum): 57 s on 16 vCPUs (AMD EPYC).", "Together these used 17 vCPU-hours.", "These runs were for 3 cuts of its faces together."]}}